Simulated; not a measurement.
{"formula": "V3P2", "space_group": "P4/m", "property": "magnetic moments under pressure", "method": {"name": "r²SCAN, from cells of slightly less and more volume with the shape and atoms relaxed, at 0 K", "program": "dft", "known_error": "In our tests of r²SCAN on three strongly magnetic metals, the net moment's fall with pressure was within 12% of the measured one in two of them, but three times too small in YFe₂, and in 29 crystals whose d ln m/d ln V was 1 or more, another meta-GGA found no magnetic order in half, and typically differed by a factor of two in the rest."}, "notes": ["The remaining notes are on the crystal's structure and ground state.", "r²SCAN can give a metal moments that are too large, or that the real one lacks, and can choose the wrong order."], "caution": "The crystal's structure or ground state is in some doubt; see the notes after the results.", "structure": {"cell": {"a": 9.099, "c": 3.174}, "sites": [["V", "1a", 0, 0, 0], ["V", "1d", 0.5, 0.5, 0.5], ["V", "2e", 0, 0.5, 0], ["V", "4j", 0.3129, 0.3675, 0], ["V", "4k", 0.1043, 0.784, 0.5], ["P", "4j", 0.0868, 0.2523, 0], ["P", "4k", 0.219, 0.5444, 0.5]], "relaxed_in": "r²SCAN", "starting_structure": "a guess, made by putting other elements into another crystal's structure, and relaxing or resizing it with learned potentials"}, "values": {"log_moment_slope_with_log_volume": 6.34, "hydrostatic_bulk_modulus_GPa": 156}, "ground_state": {"method": "r²SCAN", "program": "dft", "energy_above_hull_meV_per_atom": 0, "magnetic_order": "ferrimagnetic", "kind_of_order_is_decided_in_this_method": false}, "notes_on_the_results": {"notes": ["With 2% less and more volume (steps of 0.02 in ln V), and the shape and atoms relaxed, in the same magnetic order, the pressure changes by +3.32 and −2.91 GPa, which is a bulk modulus of 156 GPa. Each 1% of volume changes a by 0.31% and c by 0.38%.", "The integral of the spin density's size, which is 0.50 μB per atom, changes by −11.60% when squeezed and by +13.76% when stretched, so d ln m/d ln V is 6.34. The net moment changes by −0.023 and +0.030 μB per formula unit.", "The remaining notes are on the crystal's structure and ground state.", "The magnetic order is undecided, since the lowest states are too close to rank with confidence."]}, "run_times": {"this_property": ["r²SCAN relaxation in a fixed cell, 5 runs (20 atoms, 324 k-points, spin-polarised): from 46 s (1 step) to 1.9 min (3 steps) on 16 vCPUs (Intel Xeon), summing to 7.0 min."]}}